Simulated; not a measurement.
{"formula": "PdZn5", "space_group": "Cmmm", "property": "Bader charges", "method": {"name": "r²SCAN, with Bader's analysis of the density", "program": "our DFT code", "known_error": "In our tests on over 100 crystals, our DFT code's and VASP's mean charges of an element differed by 0.01 e in the median, and by about 0.3 e at most, in perchlorates, where our DFT code's match a calculation with all the electrons."}, "notes": ["Sites are numbered by element in the order of the structure's list, and are given only where an element's atoms differ by 0.05 e or more.", "A Bader charge is not an oxidation state: in a salt it's usually smaller, and in an alloy it also counts how the atoms share the space.", "Our own script averages the atoms' charges, and gives any maximum of the density on a bond between two like atoms of a non-metal or metalloid to those atoms.", "Electrons between the atoms, as in an electride, count as an atom's unless the density has a maximum there."], "caution": "The crystal's structure or ground state is in some doubt; see the notes after the results.", "values": {"mean_charges_e": {"Pd": -0.64, "Zn": 0.13}, "charges_of_unlike_sites_e": {"Zn1": 0.26, "Zn2": 0.11, "Zn3": 0.08}, "mean_basin_volumes_Å3": {"Pd": 17.6, "Zn": 13.1}}, "structure": {"cell": {"a": 3.804, "b": 11.564, "c": 3.787}, "sites": [["Pd", "2a", 0, 0, 0], ["Zn", "2c", 0.5, 0, 0.5], ["Zn", "4i", 0, 0.3335, 0], ["Zn", "4j", 0, 0.1681, 0.5]], "relaxed_in": "r²SCAN", "starting_structure": "a calculated one from the Alexandria database"}, "ground_state": {"method": "r²SCAN", "program": "our DFT code", "energy_above_hull_meV_per_atom": 33, "magnetic_order": "none"}, "notes_on_the_results": {"notes": ["The remaining notes are on the crystal's structure and ground state.", "Another structure of this formula, one from Alexandria in space group P-62m, lies 9 meV per atom below the crystal."]}, "run_times": {"this_property": ["Our DFT code, r²SCAN single point with Bader charges (6 atoms, 972 k-points): 17 s on 4 vCPUs (AMD EPYC)."]}}